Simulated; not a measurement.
{"formula": "Co3V2O8", "space_group": "Cmc2_1", "property": "lattice thermal conductivity", "of": {"temperature_K": 300}, "method": {"name": "the phonons' Boltzmann equation with three-phonon, four-phonon and isotope scattering but none by spins, and wave-like tunnelling between branches, on forces from r²SCAN+U", "program": "The DFT code, phono3py 4.13 and FourPhonon 1.3, with our own scripts for the force constants", "known_error": "In our test of r²SCAN near 300 K on 44 crystals that are bonded in three dimensions, it lay typically 13% above single crystals' measured values and 50% above polycrystals', and one in ten was off by a factor of 2. None of those was a metal or a magnet, or held hydrogen."}, "notes": ["Those differ slightly, which adds to the error of any difference between the runs, and can by itself fail a check.", "The conductivity is a mean over directions, for the perfect lattice as it is at 0 K, whether or not that survives to this temperature.", "The force constants were fitted to the forces in 70 randomly displaced supercells, with Born charges found by perturbation theory with PBEsol+U, on the crystal as relaxed in that, with a U of 3.32 eV on Co and 2.4 eV on V.", "The forces are those of the ferromagnetic state that was calculated, at 0 K. Heat that the spins carry is left out, and so is their scattering of phonons. That scattering would lower the lattice's part, above all where the spins are disordered. In our test at 300 K, MnF₂, MnO and MnTe, and NiO and Fe₂O₃ with a U, came out at 0.7 to 1.4 times their measured conductivities, but Cr₂O₃ at 3.4 times.", "The strongest bonds set the cubic forces' share, which says little of a loosely held atom.", "The carriers' medians are weighted by the heat that each mode carries, and that of the free path needn't be the product of the other two. These medians follow whichever modes still carry the heat, so more scattering can raise them.", "Branches are counted from the lowest at each wavevector.", "The phonons' mesh has 210 wavevectors, and a listed mode's share of the heat is that of all its equivalent wavevectors together. The modes nearest Γ also stand for the longer waves that the mesh misses, so their shares, and those of the lowest frequencies, depend on the mesh.", "Tunnelling between branches is in the conductivity, and is left out of the shares of the heat and of the medians.", "The grains' walls are taken to scatter every phonon. The values by axis within one grain have the bulk crystal's tunnelling.", "An element's sites are numbered in the order in which the structure lists them.", "The heat capacity and the diffusivity too are the vibrations' alone.", "Wavevectors q are in the reciprocal axes of the conventional cell.", "The remaining notes are on the crystal's structure and ground state.", "The crystal's structure is within 0.1 Å of space group Cmce.", "In our tests on oxides, the gap in r²SCAN with a U missed measured ones by 0.5 eV on average, and was about as often too wide as too narrow.", "r²SCAN+U can choose the wrong magnetic order, or give one to a crystal that really has none.", "With a U, an order of the d orbitals can distort a crystal far more than it really does."], "values": {"conductivity_W_per_m_K": 6.8, "conductivity_by_axis_W_per_m_K": {"a": 6.7, "b": 5.9, "c": 7.7}, "isotopically_pure_conductivity_W_per_m_K": 6.8, "conductivity_in_100_nm_grains_W_per_m_K": 4.3, "conductivity_by_axis_within_one_100_nm_grain_W_per_m_K": {"a": 4.5, "b": 3.6, "c": 4.7}, "frequency_below_which_heat_is_carried_in_100_nm_grains_cm-1": {"50%": 81, "90%": 181}, "percent_of_heat_by_the_lowest_three_branches_in_100_nm_grains": 70, "lattice_thermal_diffusivity_mm2_per_s": 2.4, "isochoric_heat_capacity_MJ_per_m3_K": 2.82, "heat_carriers": {"median_free_path_nm": 50, "median_speed_km_per_s": 3.4, "median_lifetime_ps": 14, "percent_of_heat_capacity_that_carries_half_the_heat": 0.57}, "frequency_below_which_heat_is_carried_cm-1": {"50%": 66, "90%": 141}, "percent_of_heat_by_frequency_cm-1": {"0 to 40": 20, "40 to 60": 22, "60 to 80": 20, "80 to 100": 18, "100 to 120": 7, "120 to 140": 2, "140 to 160": 2, "160 to 180": 2, "180 to 200": 1, "over 200": 5}, "percent_of_heat_by_branch": {"1": 28, "2": 29, "3": 23, "4": 5, "5": 3, "6": 0, "7 to 78": 11}, "modes_that_carry_the_most_heat": [{"branch": 1, "at": "q = (0, 0, 1/5)", "equivalent_wavevectors": 2, "frequency_cm-1": 26, "speed_km_per_s": 3.3, "lifetime_ps": 100, "percent_of_heat": 4.0}, {"branch": 2, "at": "q = (0, 0, 1/5)", "equivalent_wavevectors": 2, "frequency_cm-1": 30, "speed_km_per_s": 3.7, "lifetime_ps": 81, "percent_of_heat": 4.0}, {"branch": 1, "at": "q = (0, 1/3, 0)", "equivalent_wavevectors": 2, "frequency_cm-1": 32, "speed_km_per_s": 3.3, "lifetime_ps": 79, "percent_of_heat": 4.0}, {"branch": 3, "at": "q = (1/7, 0, 1/5)", "equivalent_wavevectors": 4, "frequency_cm-1": 75, "speed_km_per_s": 6.3, "lifetime_ps": 15, "percent_of_heat": 3.7}, {"branch": 1, "at": "q = (1/7, 1/3, 0)", "equivalent_wavevectors": 4, "frequency_cm-1": 43, "speed_km_per_s": 3.4, "lifetime_ps": 40, "percent_of_heat": 3.4}, {"branch": 2, "at": "q = (1/7, 0, 0)", "equivalent_wavevectors": 2, "frequency_cm-1": 29, "speed_km_per_s": 3.7, "lifetime_ps": 68, "percent_of_heat": 3.4}, {"branch": 3, "at": "q = (0, 0, 1/5)", "equivalent_wavevectors": 2, "frequency_cm-1": 53, "speed_km_per_s": 6.5, "lifetime_ps": 22, "percent_of_heat": 3.3}, {"branch": 3, "at": "q = (0, 1/3, 1/5)", "equivalent_wavevectors": 4, "frequency_cm-1": 81, "speed_km_per_s": 5.8, "lifetime_ps": 13, "percent_of_heat": 3.1}], "heat_capacity_weighted_anharmonic_linewidth_percent_of_frequency": 2.1, "cubic_forces_at_classical_thermal_displacements_percent_of_harmonic": 16, "four_phonon_percent_of_heat_carrying_phonons_scattering": 4, "tunnelling_percent_of_conductivity": 7}, "structure": {"cell": {"a": 6.023, "b": 11.518, "c": 8.294}, "sites": [["Co", "4a", 0, 0.2482, 0], ["Co", "8b", 0.2496, 0.3834, 0.2484], ["V", "4a", 0, 0.1273, 0.3815], ["V", "4a", 0, 0.3725, 0.6189], ["O", "4a", 0, 0.0003, 0.7745], ["O", "4a", 0, 0.2484, 0.247], ["O", "4a", 0, 0.2502, 0.7521], ["O", "4a", 0, 0.4983, 0.7294], ["O", "8b", 0.23, 0.3687, 0.4995], ["O", "8b", 0.2305, 0.1333, 0.5004]], "relaxed_in": "r²SCAN+U (U = 2.3 eV on Co and 1 eV on V)", "starting_structure": "a measured one from the Crystallography Open Database"}, "ground_state": {"method": "r²SCAN+U", "program": "dft", "energy_above_hull_meV_per_atom": 0, "magnetic_order": "ferromagnetic"}, "notes_on_the_results": {"notes": ["The conductivity would be 4% higher without four-phonon scattering, and unchanged in the relaxation-time approximation.", "Our own correction for the longest sound waves, which phono3py's mesh samples poorly, gives 18% of the conductivity.", "Tunnelling isn't calculated again for the mean values without four-phonon scattering, with one isotope of each element and in grains, but is held at 0.50 W/(m K).", "By the fitted force constants, the lowest optical mode at Γ is 115 cm⁻¹, moving the atoms mostly along b, with 57% of its kinetic energy on Co (56% on Co2), 23% on V (13% on V1 and 10% on V2) and 21% on O; and the lowest mode of the waves that double the cell, at q = (0, 0, 1/2), is 66 cm⁻¹, moving the atoms mostly along b, with 50% of its kinetic energy on Co (31% on Co2 and 18% on Co1), 28% on O and 22% on V (11% on V2 and 11% on V1).", "A separate calculation of its harmonic spectrum, by frozen waves, found no imaginary mode at its own wavevectors.", "The remaining notes are on the crystal's structure and ground state.", "The crystal's relaxation began in space group Cmce with 26 atoms in the primitive cell, and didn't keep that symmetry."]}, "run_times": {"this_property": ["Drawing of randomly displaced supercells: 4 s on 4 vCPUs (AMD EPYC).", "r²SCAN+U single point, 68 runs (spin-polarised): from 37 s (78 atoms, 4 k-points) to 18 min (130 atoms, 6 k-points) on 16 vCPUs, summing to 4.0 h.", "r²SCAN+U single point, with its SCF unconverged, 5 runs (spin-polarised): from 9.2 min (104 atoms, 4 k-points) to 43 min (130 atoms, 2×2×2 k-mesh) on 16 vCPUs (AMD EPYC), summing to 1.7 h.", "r²SCAN+U single point, 5 runs (spin-polarised): from 33 min (104 atoms, 4 k-points) to 3.2 h (130 atoms, 2×2×2 k-mesh) on 32 vCPUs, summing to 6.0 h.", "r²SCAN+U single point (104 atoms, 4 k-points, spin-polarised): 8.9 min on 16 vCPUs (AMD EPYC).", "PBEsol+U single point, 2 runs (26 atoms, 45 k-points, spin-polarised): 43 to 54 s each on 4 vCPUs (AMD EPYC).", "PBEsol+U search for the lowest filling of the orbitals (26 atoms, 12 k-points, spin-polarised, light settings): 7.8 min on 4 vCPUs (AMD EPYC).", "PBEsol+U relaxation, 2 runs (26 atoms, spin-polarised): 34 s (45 k-points, 7 steps) and 45 s (160 k-points, 2 steps) on 16 vCPUs (AMD EPYC).", "PBEsol+U single point with band energies, 2 runs (26 atoms, 160 k-points, spin-polarised): 31 s (bands at 14 k-points) and 59 s (bands at 46 k-points) on 16 vCPUs (AMD EPYC).", "PBEsol+U DFPT permittivity and Born charges with their ground state (26 atoms, 72 k-points, 288-point k-mesh for the field's response in a reduced basis, spin-polarised): 13 min on 16 vCPUs (AMD EPYC).", "phono3py and FourPhonon, phonon Boltzmann transport with three-phonon scattering and randomly sampled four-phonon processes, after a fit of force constants to given forces (26 atoms, 210 three-phonon q-points): 5.2 min on 16 vCPUs (Intel Xeon).", "Together these used 293 vCPU-hours."]}}